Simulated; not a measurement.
{"formula": "CrUO4", "space_group": "Pbcn", "property": "electronic permittivity and Born charges", "method": {"name": "HSE06 perturbation theory, with the ions held, on the structure from r²SCAN+U (U = 1 eV on Cr and 1 eV on uranium), in its magnetic order", "program": "dft", "known_error": "In our tests of HSE06 on 15 magnetic insulators, beside four in which it gave no value or didn't finish, the electronic permittivity was typically 6% from the measured one, and no crystal's mean error was much over 10%, except in two compounds of Eu, whose values were 20 and 51% too high."}, "notes": ["The indices and the reflectance, at normal incidence, hold well below the gap and above the vibrations, and the polarisability is by Clausius and Mossotti's relation. A single permittivity is a mean over directions, and the single index and the reflectance follow from the mean electronic permittivity. The principal indices are listed lowest first, and the birefringence is their spread.", "Tensors have x along a and y in the plane of a and b, and a Born tensor is that of the atom at its site's listed position, with a row for each direction of the field. An element's sites are numbered in the structure's order.", "The structure's stability wasn't tested in HSE06.", "The values leave out spin–orbit coupling.", "The remaining notes are on the crystal's structure and ground state.", "The ground state's moments on uranium are the spins alone, without the orbital moments that spin–orbit coupling brings. The real moments on uranium, and their order, may be quite different, or they may vanish.", "In our tests on oxides, the gap in r²SCAN with a U missed measured ones by 0.5 eV on average, and was about as often too wide as too narrow.", "With spin–orbit coupling a gap in r²SCAN+U is usually too narrow, so it needn't be nearer the real one than the gap without.", "r²SCAN+U can choose the wrong magnetic order, or give one to a crystal that really has none."], "values": {"electronic_permittivity": 5.13, "refractive_index": 2.26, "principal_refractive_indices": [2.219, 2.26, 2.312], "birefringence": 0.093, "reflectance_below_the_gap": 0.15, "electronic_polarisability_Å3_per_formula_unit": 10.2, "electronic_permittivity_tensor": [[5.11, 0, 0], [0, 5.35, 0], [0, 0, 4.92]], "born_charges_e": [{"site": "Cr", "mean": 3.36, "tensor": [[3.06, 0, 0.17], [0, 3.56, 0], [0.27, 0, 3.45]]}, {"site": "U", "mean": 6.71, "tensor": [[7.0, 0, -0.03], [0, 6.97, 0], [-0.24, 0, 6.17]]}, {"site": "O1", "mean": -2.52, "tensor": [[-2.37, 0.48, 1.49], [0.44, -2.66, -0.41], [1.49, -0.56, -2.52]]}, {"site": "O2", "mean": -2.52, "tensor": [[-2.66, -1.51, 1.02], [-1.41, -2.6, 0.33], [0.9, 0.34, -2.28]]}]}, "structure": {"cell": {"a": 4.874, "b": 11.837, "c": 5.095}, "sites": [["Cr", "4c", 0, 0.0633, 0.25], ["U", "4c", 0, 0.3328, 0.25], ["O", "8d", 0.2207, 0.1886, 0.0955], ["O", "8d", 0.2747, 0.4483, 0.0705]], "relaxed_in": "r²SCAN+U (U = 1 eV on Cr and 1 eV on uranium)", "starting_structure": "a measured one from the Crystallography Open Database"}, "ground_state": {"method": "r²SCAN+U", "program": "dft", "energy_above_hull_meV_per_atom": 0, "magnetic_order": "ferromagnetic"}, "run_times": {"this_property": ["HSE06 single point (24 atoms, 18 k-points, spin-polarised): 4.4 min on 16 vCPUs (Intel Xeon).", "HSE06 DFPT permittivity and Born charges with their ground state (24 atoms, 18 k-points, spin-polarised): 21 min on 32 vCPUs (Intel Xeon).", "Together these used 13 vCPU-hours."]}}